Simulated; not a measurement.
{"formula": "Y3Al5O12", "space_group": "Ia-3d", "property": "point defect", "of": {"defect": "Co on Y's site"}, "method": {"name": "r²SCAN supercell at one k-point, searched from several starting structures in PBEsol, corrected for its size, and set against HSE06's band edges", "program": "VASP 6.6.1, with our DFT code for the band edges and the permittivity, and pydefect 0.10.1 for the correction", "known_error": "Twenty-nine levels of Ti to Cu, nearly all in tetrahedral semiconductors, were 0.2 eV from measured ones on average, but both in gaps of over 3.5 eV were 0.8 too high; formation energies were 0.5 eV off for Schottky and Frenkel pairs, nearly all in halides, and a like calculation of neutral oxygen vacancies was 0.8 eV off. This method failed a later check on 3d metals on a host atom's site, though it would have passed without the cases in Ge. It missed 8 of 35 measured levels, and we allowed at most a fifth. With each missed one put at a band edge, it was off by 19% of the gap on average, and a guess of mid-gap by 23%. That leaves out 10 more, which it hadn't been run for. Of the 19 in hosts other than Ge it missed 1, and was off by 10%, against that guess's 24%."}, "notes": ["An electron that might trap itself beside it wasn't sought. Only the nearest neighbours are listed, so longer bonds may be left out.", "The remaining notes are on the crystal's structure and ground state.", "The gap in r²SCAN is typically 20 to 30% too narrow, by our tests."], "caution": "Some of these results are doubtful; see the notes after them.", "values": {"stable_charges": null, "transition_levels": null, "formation_energy_with_fermi_level_at_valence_band_top_eV": null, "formation_energy_with_fermi_level_in_mid_gap_eV": null}, "structure": {"cell": {"a": 12.01}, "sites": [["Y", "24c", 0.125, 0, 0.25], ["Al", "16a", 0, 0, 0], ["Al", "24d", 0.375, 0, 0.25], ["O", "96h", 0.0307, 0.0504, 0.6489]], "relaxed_in": "r²SCAN", "starting_structure": "a measured one from the Crystallography Open Database"}, "ground_state": {"method": "r²SCAN", "program": "our DFT code", "energy_above_hull_meV_per_atom": 0, "magnetic_order": "none"}, "notes_on_the_results": {"notes": ["Charges from +4 to −4 were calculated, in a supercell of 80 atoms whose images lie 10.4 Å apart. There, at one mean-value k-point, away from Γ, VASP relaxed 69 defect structures with PBEsol, and then, with r²SCAN, the best at each charge that the defect held. A relaxation stops, often at its first step in the second functional, once it is predicted to gain under 4 meV more in the first or 8 meV in the second, and that gain is counted. One that runs out of steps may have up to 50 meV left. The size correction (after Kumagai and Oba) uses a static permittivity of 11.1.", "The band edges are HSE06's, by our DFT code, 6.3 eV apart. Aligned by the mean electrostatic potential, HSE06's valence-band top lies 0.84 eV below r²SCAN's, and its conduction-band bottom 0.31 eV above r²SCAN's, whose gap is 5.11 eV with the supercell's settings. Unless it is said below, a deep level stays put while those edges move, so its depth changes by that edge's shift.", "The defect's levels aren't settled, since at a charge of −3 and −4 a run didn't finish or didn't settle.", "The study goes on without counting those runs of the defect, so none of the numbers below is settled. As the Fermi level rises through the gap, the defect's charge goes from +2 to +1, then 0, then −1, then −2. (+2/+1) lies 0.51 eV above the valence-band top and 5.74 eV below the conduction-band bottom. (+1/0) lies 0.90 eV above the valence-band top and 5.36 eV below the conduction-band bottom. (0/−1) lies 2.23 eV above the valence-band top and 4.03 eV below the conduction-band bottom. (−1/−2) lies 5.73 eV above the valence-band top and 0.52 eV below the conduction-band bottom. But one of the defect's orbitals is on the border between those that move with their band edge and those that don't, which leaves its level (+2/+1) unsettled.", "At a charge of 0, with four unpaired electrons and 78% of the atoms' spin on one Co, it has 6 O at 2.05 to 2.37 Å, where Y had 8 O at 2.31 to 2.44 Å (of which 2 O are now 2.83 to 2.93 Å away), and lies 0.4 Å off the site. At a charge of −1, with three unpaired electrons and 92% of the atoms' spin on one Co, it has 6 O at 2.17 to 2.41 Å, where Y had 8 O at 2.31 to 2.44 Å (of which 2 O are now 2.86 to 2.92 Å away), and lies 0.4 Å off the site. At a charge of +1, with five unpaired electrons and 65% of the atoms' spin on one Co, it has 6 O at 2.04 to 2.31 Å, where Y had 8 O at 2.31 to 2.44 Å (of which 2 O are now 2.88 to 2.92 Å away), and lies 0.4 Å off the site. At a charge of +2, with two unpaired electrons and 54% of the atoms' spin on one Co, it has 5 O at 1.90 to 2.00 Å, where Y had 8 O at 2.31 to 2.44 Å (of which 3 O are now 2.58 to 3.22 Å away), and lies 0.6 Å off the site. At a charge of −2, with two unpaired electrons and 95% of the atoms' spin on one Co, it has 5 O at 2.10 to 2.37 Å, where Y had 8 O at 2.31 to 2.44 Å (of which 3 O are now 2.89 to 3.13 Å away), and lies 0.6 Å off the site.", "Formation energy, not settled: 1.30 eV with the Fermi level in mid-gap (0.80 eV at the valence-band top and −2.35 eV at the conduction-band bottom), under the conditions of growth that favour the defect most, with chemical potentials, counted from the elements at 0 K, of −1.72 eV for Co and −8.41 eV for Y, in equilibrium with O₂ gas at 1000 K and 1 bar, solid Al₂O₃ from the Materials Project and solid Co₃O₄ from the Materials Project. Where the energy is below zero, the defect would form until it had moved the Fermi level.", "At a charge of 0 the defect can capture an electron from the conduction-band bottom, which frees 4.03 eV. Its luminescence isn't settled, since its levels aren't, so these numbers are only for information. The atoms then move, by 1.3 amu^½ Å in mass-weighted distance, and give 0.90 eV to phonons, so the emission peaks at 3.13 eV. Of that relaxation, 0.42 eV is the correction for the cell's size, mostly for the ions' polarisation beyond it. The motion and its forces are only those within the cell. By the forces that set off that motion, the phonons' mean energy is 71 meV, and so the Huang–Rhys factor is 13. That makes the band 0.60 eV wide at half its height in the cold, and 0.64 eV at 300 K. The two states' parabolas cross 2.7 eV up, which is the classical barrier to capture without light. Any error in HSE06's gap passes into these energies.", "At a charge of −3 and −4 at least one starting structure didn't settle, or rearranged the whole cell, and is left out. Where Co has a partly filled d or f shell, its levels are less sure, since r²SCAN misplaces such a shell. The spin isn't settled, since with four unpaired electrons the charge of +2 lies only about 0.02 eV higher than with two; and with one unpaired electron the charge of +1 lies only about 0.05 eV higher than with five.", "No functional gave this defect settled charges or levels, so there are none to compare.", "Across a series of dopants on Y's site in this crystal, r²SCAN, HSE06 and DD-RSH-CAM agree on the trend of the levels that all three give as values. Among 6 dopants, 28 pairs of those levels have the same charges and lie at least 5% of the gap apart in some functional, and all three put 28 of these pairs in the same order. That leaves out any level that one of them doesn't settle, on which they may agree less. On whether a dopant can turn positive, negative, both or neither anywhere in the gap, they agree for 5 of the 6 whose stable charges all three give."]}, "run_times": {"this_property": ["Our DFT code, r²SCAN single point (80 atoms, 3×3×3 k-mesh): 9 s on 16 vCPUs (AMD EPYC).", "Our DFT code, HSE06 single point with band energies (80 atoms, 2×2×2 k-mesh, bands at 1 k-point): 2.5 min on 32 vCPUs (AMD EPYC).", "Our DFT code, r²SCAN single point with band energies (80 atoms, 3×3×3 k-mesh, bands at 4 k-points): 14 s on 16 vCPUs (AMD EPYC).", "Our DFT code, r²SCAN DFPT Γ-point phonons, permittivity and Born charges with their ground state (80 atoms, 3×3×3 k-mesh, further k-points of its own for the field's response): 4.8 min on 16 vCPUs (AMD EPYC).", "pydefect, finite-size charge corrections, 77 runs: 1 to 4 s each on 4 vCPUs, summing to 3.0 min.", "Its runs, timed or not, include those on the perfect crystal, and any on an element, but not those behind its hull of competing phases."]}}